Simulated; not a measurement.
{"molecule": "HfF2(OH)", "what": "How difluoro(hydroxo)hafnium ionises, takes up an electron and breaks into ions, in the gas", "formula": "HF2HfO", "ligands": {"OH": "hydroxo"}, "about": "Each species is calculated as one molecule in vacuum, in its lowest form found. Molecules are chosen to fill series, and some have never been made.", "series": ["The ions of MF2(OH), in the gas", "The ions of Hf(OH)X2, in the gas", "The ions of HfF2X, in the gas", "The ions of HfFₙ(OH), in the gas", "The ions of HfF₃₋ₙ(OH)ₙ, in the gas", "The ions of HfF2(OH)ₙ, in the gas", "Ions by the loss of F from MF2(OH), in the gas", "Ions by the loss of X from Hf(OH)X2, in the gas", "Ions by the loss of F from HfF2X, in the gas", "Ions by the loss of F from HfFₙ(OH), in the gas", "Ions by the loss of F from HfF₃₋ₙ(OH)ₙ, in the gas", "Ions by the loss of F from HfF2(OH)ₙ, in the gas", "Ions by the loss of OH from MF2(OH), in the gas", "Ions by the loss of OH from Hf(OH)X2, in the gas", "Ions by the loss of X from HfF2X, in the gas", "Ions by the loss of OH from HfFₙ(OH), in the gas", "Ions by the loss of OH from HfF₃₋ₙ(OH)ₙ, in the gas"], "method": {"program": "PySCF 2.15.1, with density fitting. Our own code converges most of its orbitals, by direct minimisation, moves the atoms, and does some of its sums in a faster order.", "structures": "Relaxed in ωB97X-D3(BJ) and def2-TZVP (def2-SVP on C and H past 12 atoms), with core potentials beyond Kr, and with diffuse s and p functions for an anion. Differences of its forces gave the harmonic vibrations. Hirshfeld's charges and spins rest on spherical, spin-restricted Hartree–Fock atoms in their ground configurations, with fractional fillings.", "search": "A neutral's shapes, conformers and spins were searched with the learned potential OrbMol-v2, and then with DFT. Each ion was relaxed in its likely spins, first in def2-SVP, from the neutral's structure, from forms that the potential proposed and, with up to 8 atoms, from stretched and bent ones. It's the lowest form that any start reached, even if its bonds changed. Other isomers weren't searched for, and may lie lower.", "energies": "Differences of single points on those structures, with all electrons and scalar relativity (X2C), in x2c-TZVPPall with diffuse s, p and d functions (on H, x2c-TZVPall with a diffuse s). Each electronic state is the lowest found in ωB97X-D3(BJ), and the other methods start from it. Open shells are unrestricted, and so is a singlet where that was found to lower it. The main method is ωB97M-V, whose VV10 term is added after convergence, and B2GP-PLYP is a double hybrid. Each species has the spin that is lowest in ωB97M-V, unless all three other functionals put another lower. PBE0, and r²SCAN more so, tend to spread a hole or an extra electron too widely, which makes such ions too stable. An anion counts only if it holds its electron, in ωB97M-V and at its own structure, since the energy of one that doesn't depends on the basis.", "CCSD(T)": "On BHandHLYP's determinant of the same state, in x2c-QZVPPall with diffuse s to f functions (on H, x2c-TZVPPall with diffuse s and p). The empty orbitals are cut to the natural ones with fillings over about 10⁻⁴, and MP2 adds the rest. The valence is correlated, with the outer core of groups 1 to 12 and the filled d shell of groups 13 and 14. It isn't extrapolated to a complete basis.", "shared_terms": "Every method's value includes the same spin–orbit shift, from two-component X2C with Boettger's screening, in a split-valence basis, with 30% exact and 70% non-collinear Slater exchange, whose spin part is scaled where a transition metal's spin would otherwise change. In tests that scaling itself lowered a state by up to 0.14 eV (2% of an ionisation energy), and which states had it isn't recorded. The shift can also miss much of a degenerate level's lowering, which matters most in small radicals of heavy metals. Adiabatic values and thresholds are for 0 K, with the same unscaled zero-point energies. Vertical ones have none. An affinity is positive where the anion lies below the neutral.", "neutrals_whose_search_was_refined_in_PBE0-D3(BJ)_in_dft": ["HfF2(OH)", "HfF2", "OH"]}, "checks_against_measurements": ["On 24 measured vertical ionisation energies of transition metals' compounds (d⁰ and d¹⁰ halides and oxides, metallocenes and two carbonyls), ωB97M-V is off by a mean of 0.22 eV (2.3%), which passes the limit of 5% that was set beforehand, as do its trends. It had no case like this one, so this counts as unchecked.", "On 23 measured adiabatic ionisation energies of transition metals' compounds (small oxides, carbonyls, Cp compounds and three monofluorides), ωB97M-V is off by a mean of 0.22 eV (2.9%), which passes the limit of 5% that was set beforehand, as do its trends. It had no case like this one, so this counts as unchecked.", "On 36 measured adiabatic electron affinities of transition metals' compounds (mostly oxides and carbonyls, with only two halides), ωB97M-V is off by a mean of 0.20 eV (9.8%), which passes the limit of 12% that was set beforehand, as do its trends. It had no case like this one, so this counts as unchecked.", "On 14 measured vertical detachment energies (two thirds of them of metal halides' closed-shell anions), ωB97M-V is off by a mean of 0.13 eV (2.7%), but that is too few to judge. It gave no value for 1 more. Its mean signed error is -2.0%, and its largest is 0.22 eV. Its differences between related molecules are 17% off, and 5 of the 5 that are clearly not zero have the right sign. The other methods' mean errors are PBE0-D3(BJ) 11.1% on 14, r²SCAN-D4 15.0% on 14, B2GP-PLYP-D3(BJ) 5.4% on 14, CCSD(T) 1.2% on 14.", "On 16 measured thresholds of dissociative ionisation (of halomethanes, three hydrides and three carbonyls), ωB97M-V is off by a mean of 0.25 eV (2.1%), which passes the limit of 3% that was set beforehand, as do its trends. It had no case like this one, so this counts as unchecked.", "Vertical affinities and the other thresholds have no check of their own."], "check_of_the_search": "120 of these molecules, of up to 25 atoms, were drawn at random and calculated again from other starts, with twice the search. Of 63 main-group ones, 59 kept their ionisation energies and adiabatic affinity within 0.05 eV (about 0.5% of an ionisation energy), and in 1 a value changed by over 0.2 eV or only one search found the ion. Of 57 with a transition metal, 54 kept their ionisation energies and adiabatic affinity within 0.05 eV (about 0.5% of an ionisation energy), and in none a value changed by over 0.2 eV or only one search found the ion.", "check_in_a_second_code": "Psi4 1.11 repeated ωB97M-V's single points for 56 small molecules drawn at random, from its own first guess and with no search for the electronic state. Of 99 adiabatic ionisation energies and affinities, 88 agree within 0.02 eV (about 0.2% of an ionisation energy, or 1% of an affinity), and 9 differ by over 0.1 eV. In 8 of those Psi4's total energies are the higher, as they would be if it stopped in a higher state. The median difference is 0.3 meV. ", "ionisation": {"vertical_ionisation_energy": {"eV": {"ωB97M-V": 7.71, "PBE0-D3(BJ)": 7.82, "r²SCAN-D4": 7.87, "B2GP-PLYP-D3(BJ)": 7.75, "CCSD(T)": 7.71}, "agreement": "They agree on its sign, and span 0.16 eV (2% of ωB97M-V's).", "of_which_eV": {"spin–orbit": 0.01}}, "adiabatic_ionisation_energy": {"eV": {"ωB97M-V": 7.4, "PBE0-D3(BJ)": 7.45, "r²SCAN-D4": 7.46, "B2GP-PLYP-D3(BJ)": 7.46, "CCSD(T)": 7.45}, "agreement": "They agree on its sign, and span 0.06 eV (1% of ωB97M-V's).", "of_which_eV": {"zero-point": 0.04, "spin–orbit": -0.04}}, "the_ion's_relaxation_from_the_neutral's_structure_in_ωB97M-V_eV": -0.3, "the_orbital_that_is_emptied_in_ωB97M-V": {"percent_on": {"Hf 5d": 50, "Hf 6s": 44, "beyond the free atoms' filled and partly filled shells": 6}, "rms_radius_Å": 1.6, "without_that_electron_it_is_a": "singlet"}}, "attachment": {"vertical_electron_affinity": {"eV": {"ωB97M-V": 0.87, "PBE0-D3(BJ)": 0.79, "r²SCAN-D4": 0.7, "B2GP-PLYP-D3(BJ)": 0.88, "CCSD(T)": 0.96}, "agreement": "They agree on its sign, and span 0.26 eV (30% of ωB97M-V's).", "of_which_eV": {"spin–orbit": 0.0}}, "adiabatic_electron_affinity": {"eV": {"ωB97M-V": 0.94, "PBE0-D3(BJ)": 0.86, "r²SCAN-D4": 0.77, "B2GP-PLYP-D3(BJ)": 0.95, "CCSD(T)": 1.04}, "agreement": "They agree on its sign, and span 0.27 eV (29% of ωB97M-V's).", "of_which_eV": {"zero-point": 0.03, "spin–orbit": -0.01}}, "anion's_vertical_detachment_energy": {"eV": {"ωB97M-V": 1.25, "PBE0-D3(BJ)": 1.17, "r²SCAN-D4": 1.07, "B2GP-PLYP-D3(BJ)": 1.25, "CCSD(T)": 1.34}, "agreement": "They agree on its sign, and span 0.27 eV (22% of ωB97M-V's).", "of_which_eV": {"spin–orbit": 0.0}}, "the_ion's_relaxation_from_the_neutral's_structure_in_ωB97M-V_eV": -0.06, "the_extra_electron's_orbital_in_the_relaxed_anion_in_ωB97M-V": {"percent_on": {"Hf 6s": 55, "Hf 5d": 36, "beyond the free atoms' filled and partly filled shells": 6}, "rms_radius_Å": 2.2, "without_that_electron_it_is_a": "doublet"}}, "breaking": {"a_threshold_is": "The least energy that an electron has to bring, for two parts at rest in their lowest forms. An ion can appear later than that, since no barrier or rate of breaking is calculated, and attachment happens only at the molecule's resonances, which aren't calculated either. A negative threshold means that the step gives out energy. To break a bond into neutrals or an ion pair, an electron usually has to excite the molecule first, which can take several eV more than the energy given. Only the breaks that are listed were calculated, and another, such as one within a ligand or the loss of H2 or HX, may need less.", "breaks": [{"parts": [{"species": "HfF(OH)", "name": "fluoro(hydroxo)hafnium", "spins": {"HfF(OH)": "singlet"}, "notes": ["Its ions weren't calculated here."]}, {"species": "F", "name": "fluorine atom", "spins": {"F": "doublet", "F⁺": "triplet", "F⁻": "singlet"}, "in_ωB97M-V_eV": {"adiabatic ionisation energy": 17.43, "adiabatic electron affinity": 3.34}}], "thresholds": [{"bond dissociation energy at 0 K": "HfF2(OH) → HfF(OH) + F", "eV": {"ωB97M-V": 6.55, "PBE0-D3(BJ)": 6.67, "r²SCAN-D4": 6.95, "B2GP-PLYP-D3(BJ)": 6.66, "CCSD(T)": 6.53}, "agreement": "They agree on its sign, and span 0.42 eV (6% of ωB97M-V's).", "of_which_eV": {"zero-point": -0.04, "spin–orbit": -0.02}}, {"dissociative ionisation": "e⁻ + HfF2(OH) → HfF(OH) + F⁺ + 2 e⁻", "eV": {"ωB97M-V": 23.98, "PBE0-D3(BJ)": 24.1, "r²SCAN-D4": 24.48, "B2GP-PLYP-D3(BJ)": 24.03, "CCSD(T)": 23.86}, "agreement": "They agree on its sign, and span 0.62 eV (3% of ωB97M-V's).", "of_which_eV": {"zero-point": -0.04, "spin–orbit": -0.02}, "dissociation_energy_of_HfF2(OH)⁺_into_these_in_ωB97M-V_eV": 16.57}, {"dissociative attachment": "e⁻ + HfF2(OH) → HfF(OH) + F⁻", "eV": {"ωB97M-V": 3.21, "PBE0-D3(BJ)": 3.45, "r²SCAN-D4": 3.66, "B2GP-PLYP-D3(BJ)": 3.3, "CCSD(T)": 3.19}, "agreement": "They agree on its sign, and span 0.47 eV (15% of ωB97M-V's).", "of_which_eV": {"zero-point": -0.04, "spin–orbit": -0.02}, "dissociation_energy_of_HfF2(OH)⁻_into_these_in_ωB97M-V_eV": 4.16}]}, {"parts": [{"species": "HfF2", "name": "hafnium difluoride", "spins": {"HfF2": "singlet", "HfF2⁺": "doublet", "HfF2⁻": "doublet"}, "in_ωB97M-V_eV": {"adiabatic ionisation energy": 7.78, "adiabatic electron affinity": 0.79}}, {"species": "OH", "name": "hydroxyl radical", "spins": {"OH": "doublet", "OH⁺": "triplet", "OH⁻": "singlet"}, "in_ωB97M-V_eV": {"adiabatic ionisation energy": 12.98, "adiabatic electron affinity": 1.7}}], "thresholds": [{"bond dissociation energy at 0 K": "HfF2(OH) → HfF2 + OH", "eV": {"ωB97M-V": 5.43, "PBE0-D3(BJ)": 5.6, "r²SCAN-D4": 5.71, "B2GP-PLYP-D3(BJ)": 5.57, "CCSD(T)": 5.41}, "agreement": "They agree on its sign, and span 0.30 eV (6% of ωB97M-V's).", "of_which_eV": {"zero-point": -0.11, "spin–orbit": -0.02}}, {"dissociative ionisation": "e⁻ + HfF2(OH) → HfF2⁺ + OH + 2 e⁻", "eV": {"ωB97M-V": 13.21, "PBE0-D3(BJ)": 13.12, "r²SCAN-D4": 13.19, "B2GP-PLYP-D3(BJ)": 13.25, "CCSD(T)": 13.27}, "agreement": "They agree on its sign, and span 0.15 eV (1% of ωB97M-V's).", "of_which_eV": {"zero-point": -0.09, "spin–orbit": 0.01}, "dissociation_energy_of_HfF2(OH)⁺_into_these_in_ωB97M-V_eV": 5.8}, {"dissociative ionisation": "e⁻ + HfF2(OH) → HfF2 + OH⁺ + 2 e⁻", "eV": {"ωB97M-V": 18.4, "PBE0-D3(BJ)": 18.55, "r²SCAN-D4": 18.7, "B2GP-PLYP-D3(BJ)": 18.5, "CCSD(T)": 18.33}, "agreement": "They agree on its sign, and span 0.37 eV (2% of ωB97M-V's).", "of_which_eV": {"zero-point": -0.15, "spin–orbit": -0.02}, "dissociation_energy_of_HfF2(OH)⁺_into_these_in_ωB97M-V_eV": 11.0}, {"dissociative attachment": "e⁻ + HfF2(OH) → HfF2⁻ + OH", "eV": {"ωB97M-V": 4.63, "PBE0-D3(BJ)": 4.68, "r²SCAN-D4": 4.85, "B2GP-PLYP-D3(BJ)": 4.74, "CCSD(T)": 4.64}, "agreement": "They agree on its sign, and span 0.22 eV (5% of ωB97M-V's).", "of_which_eV": {"zero-point": -0.13, "spin–orbit": -0.05}, "dissociation_energy_of_HfF2(OH)⁻_into_these_in_ωB97M-V_eV": 5.58}, {"dissociative attachment": "e⁻ + HfF2(OH) → HfF2 + OH⁻", "eV": {"ωB97M-V": 3.72, "PBE0-D3(BJ)": 4.02, "r²SCAN-D4": 4.09, "B2GP-PLYP-D3(BJ)": 3.83, "CCSD(T)": 3.63}, "agreement": "They agree on its sign, and span 0.46 eV (12% of ωB97M-V's).", "of_which_eV": {"zero-point": -0.11, "spin–orbit": -0.02}, "dissociation_energy_of_HfF2(OH)⁻_into_these_in_ωB97M-V_eV": 4.67}, {"ion pair": "e⁻ + HfF2(OH) → HfF2⁺ + OH⁻ + e⁻", "eV": {"ωB97M-V": 11.5, "PBE0-D3(BJ)": 11.54, "r²SCAN-D4": 11.58, "B2GP-PLYP-D3(BJ)": 11.51, "CCSD(T)": 11.49}, "agreement": "They agree on its sign, and span 0.09 eV (1% of ωB97M-V's).", "of_which_eV": {"zero-point": -0.09, "spin–orbit": 0.01}}]}], "notes": ["Some or all of the channels that give an ion of HfF(OH) are missing here, and they may need much less than those given."]}, "structures": [{"species": "HfF2(OH)", "spin": "doublet", "⟨S²⟩_in_ωB97M-V": 0.75, "in_ωB97X-D3(BJ)": {"parts": [{"part": "Hf", "count": 1, "Hirshfeld_charge_e": 0.78, "Hirshfeld_spin": 0.96}, {"part": "F", "count": 2, "distances_Å": {"Hf–F": 1.92}, "Hirshfeld_charge_e": -0.29, "Hirshfeld_spin": 0.01}, {"part": "OH", "count": 1, "distances_Å": {"Hf–O": 1.914}, "Hirshfeld_charge_e": -0.2, "Hirshfeld_spin": 0.01}], "angles_degrees": {"F–Hf–F": [119], "F–Hf–O": [120]}, "zero_point_energy_eV": 0.429, "harmonic_wavenumbers_cm⁻¹": "49 137 144 235 364 627 630 707 4025", "atoms_Å": "Hf 0.000 0.000 0.000; F 0.577 -1.822 -0.175; F 1.171 1.410 -0.572; O -1.721 0.408 0.732; H -2.578 0.612 1.093"}}, {"species": "HfF2(OH)⁺", "spin": "singlet", "starts_relaxed": {"by the learned potential": 26, "by DFT": 7}, "in_ωB97X-D3(BJ)": {"parts": [{"part": "Hf", "count": 1, "Hirshfeld_charge_e": 1.46}, {"part": "F", "count": 2, "distances_Å": {"Hf–F": 1.86}, "Hirshfeld_charge_e": -0.2}, {"part": "OH", "count": 1, "distances_Å": {"Hf–O": 1.851}, "Hirshfeld_charge_e": -0.06}], "angles_degrees": {"F–Hf–F": [111], "F–Hf–O": [111]}, "zero_point_energy_eV": 0.467, "harmonic_wavenumbers_cm⁻¹": "119 178 185 381 534 710 722 817 3889", "atoms_Å": "Hf 0.000 0.000 0.000; F 0.450 -1.761 0.396; F 1.456 1.128 0.260; O -1.467 0.557 0.983; H -2.119 0.810 1.643"}}, {"species": "HfF2(OH)⁻", "spin": "singlet", "spins_relaxed": ["singlet", "triplet"], "starts_relaxed": {"by the learned potential": 44, "by DFT": 9}, "in_ωB97X-D3(BJ)": {"parts": [{"part": "Hf", "count": 1, "Hirshfeld_charge_e": 0.05}, {"part": "F", "count": 2, "distances_Å": {"Hf–F": 1.954}, "Hirshfeld_charge_e": -0.35}, {"part": "OH", "count": 1, "distances_Å": {"Hf–O": 1.985}, "Hirshfeld_charge_e": -0.35}], "angles_degrees": {"F–Hf–F": [119], "F–Hf–O": [120]}, "zero_point_energy_eV": 0.397, "harmonic_wavenumbers_cm⁻¹": "78 115 124 249 350 561 564 603 3759", "atoms_Å": "Hf 0.000 0.000 0.000; F 0.350 -1.598 -1.070; F 1.512 1.100 0.562; O -1.847 0.709 0.171; H -2.280 0.422 0.988"}}], "run_times": ["ωB97X-D3(BJ) relaxations of a neutral species, with its vibrations, and its single points in four functionals and with spin–orbit coupling, and its ions at that structure, its Hartree–Fock orbitals and its dipole in small fields, in PySCF, 4 runs (1 to 5 atoms): 14 to 363 s each on 4 vCPUs (AMD EPYC).", "CCSD(T) in a quadruple-zeta basis, in PySCF, 6 runs (5 atoms): 71 to 371 s each on 16 vCPUs (AMD EPYC, Intel Xeon).", "search over the ions' shapes, conformers and spins, with the learned potential OrbMol-v2, 2 runs (3 to 5 atoms): 18 to 21 s each on 4 vCPUs (AMD EPYC).", "ωB97X-D3(BJ) relaxations of a cation, with its vibrations, and its single points in four functionals and with spin–orbit coupling, in PySCF, 4 runs (1 to 5 atoms): 10 to 286 s each on 4 vCPUs (AMD EPYC).", "ωB97X-D3(BJ) relaxations of an anion, with its vibrations, and its single points in four functionals and with spin–orbit coupling, in PySCF, 4 runs (1 to 5 atoms): 13 to 385 s each on 4 vCPUs (AMD EPYC, Intel Xeon).", "search over shapes, conformers and spins, with the learned potential OrbMol-v2 (4 atoms): 23 s on 4 vCPUs (AMD EPYC).", "ωB97X-D3(BJ) relaxations of a neutral species, with its vibrations, and its single points in four functionals and with spin–orbit coupling, in PySCF (4 atoms): 376 s on 4 vCPUs (AMD EPYC).", "CCSD(T) in a quadruple-zeta basis, in PySCF, 4 runs (3 to 4 atoms): 61 to 410 s each on 8 vCPUs (AMD EPYC).", "CCSD(T) in a quadruple-zeta basis, in PySCF, 6 runs (1 to 2 atoms): 7 to 8 s each on 4 vCPUs (AMD EPYC)."]}